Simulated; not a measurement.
{"property": "adsorption energy", "adsorbate": "Al(NMe2)3", "adsorbate_name": "tris(dimethylamido)aluminium", "adsorbate_formula": "C6H18AlN3", "surface": "bare C54-TiSi₂(001)", "series": ["Adsorption of compounds of Al on bare C54-TiSi₂(001), changing the ligands", "Adsorption of Al(NMe2)3 on bare silicides and aluminides, changing the compound"], "definition": "The energy of the slab with one adsorbate, less those of the relaxed clean slab and the free adsorbate, so that a negative one means binding. It has no zero-point, thermal or spin–orbit term.", "method": "Plane-wave PAW DFT, with a dipole correction and Gaussian smearing of 0.2 eV, extrapolated to none. r²SCAN+rVV10 relaxed the slabs at a cutoff of 570 eV with a shifted 2×2 mesh, and their energies are single points with a Γ-centred 3×3 mesh. rev-vdW-DF2, vdW-DF2 and optB88-vdW each relaxed the lowest structure and its references again, with no search of its own (so a looser form may be lower in it) and with the slab scaled to its own lattice, at 510 eV (570 for vdW-DF2 and optB88-vdW). The free adsorbate is in a box, at Γ with 0.01 eV of smearing, relaxed from a conformer that the learned potential OrbMol chose. The DFT code's cutoffs are the middle of a smooth edge, and its single points have its search for lower electronic states. The slab's runs have no spin.", "slab": "The slab was cut from the bulk crystal, with 4 atomic layers. The lowest 2 are held at the bulk's places. Its cell has 32 Ti and 64 Si, and one adsorbate on one side, which is 0.64 per nm².", "search": "The learned potential PET-MAD with D3 and another learned potential proposed poses from 240 starts and 48 further moves. DFT took a few steps in 10 trials, and went on to relax 3. The search was for the whole molecule, and didn't look for its reactions, whose products may lie much lower. Starts were put in contact, so a barrier may lie between the gas and a structure here.", "known_errors": "This sort of face wasn't checked against measurements. On others r²SCAN+rVV10 mostly bound small adsorbates too strongly, with mean errors of 23% for atoms, radicals and CO on bare metals, 31% for other molecules there and 41% on bare conducting compounds. Against the RPA on its own structures, on Cu, Ru, Mo and TiN, r²SCAN+rVV10 bound molecules more strongly by 0.42 eV on average (44%, in 38 cases), and atoms and radicals by 0.45 eV (12%, in 17). rev-vdW-DF2 did so by 21% and 13%. In 70 random cases, two searches that were at least as thorough as this one differed by over 0.05 eV in five (by up to 1.2 eV, or about 50%), and in a sixth only one of them found a minimum with the molecule whole. So a lower structure is missed in a few per cent or more. In 25 cases, 1.3 to 2 times the area moved the energy by 0.02 eV on average (1%), and 0.19 at most. On ten metallic faces two more held layers moved CO's and O's energies by 0.06 eV on average (2%), and by 0.13 at most.", "notes": ["This four-layer slab takes a slight (2×1) distortion, which is calculated and not a measured one.", "The energies count from a single molecule, but its vapour can be largely dimers or larger clusters, from which it would bind less strongly.", "The energies here count from a higher, metastable form."], "adsorption_energy_eV": {"r²SCAN+rVV10": -3.09, "rev-vdW-DF2": -2.93, "vdW-DF2": null, "optB88-vdW": null}, "why_null": {"vdW-DF2": "The slab doesn't keep its form in that functional, where atoms of the clean one moved by up to 1.0 Å.", "optB88-vdW": "The slab doesn't keep its form in that functional, where atoms of the clean one moved by up to 1.0 Å."}, "agreement": "The 2 functionals agree on the sign. They span 0.16 eV, or 5% of r²SCAN+rVV10's value.", "log10_of_the_desorption_rate_per_s": {"about": "Only an estimate, which takes the binding energy for the barrier. Its prefactor of 1e16 per second is assumed, and could be off by two or three powers of ten. Each 0.1 eV of error in the energy is about another, and r²SCAN+rVV10 mostly binds too strongly, so the true rate is probably higher, and may lie outside the range. A reaction may come first.", "150 °C": {"r²SCAN+rVV10": -21, "range_over_the_functionals": [-21, -19]}, "300 °C": {"r²SCAN+rVV10": -11, "range_over_the_functionals": [-11, -10]}}, "in_r²SCAN+rVV10": {"geometry": {"about": "A bond here is a distance within 0.4 Å of the sum of two covalent radii, or 0.3 Å with H.", "binding": "2 of its N are each bonded to 1 Ti of the surface; its Al is bonded to 1 Si of the surface; 1 of its H is bonded to 1 Ti of the surface; 1 of its C is bonded to 1 Ti of the surface.", "bonds_to_the_surface": {"adsorbate N (which had bonds to 2 C and 1 Al) to surface Ti": {"ang": [2.26, 2.29], "bond_index_ICOBI": [0.39, 0.37]}, "adsorbate Al (which had bonds to 3 N) to surface Si": {"ang": [2.41], "bond_index_ICOBI": [0.63]}, "adsorbate H (which had bonds to 1 C) to surface Ti": {"ang": [2.19], "bond_index_ICOBI": [0.05]}, "adsorbate C (which had bonds to 3 H and 1 N) to surface Ti": {"ang": [2.69], "bond_index_ICOBI": [0.09]}}, "height_of_its_lowest_Al_over_the_outermost_Si_and_Ti_ang": 2.21, "its_most_changed_bonds_free_and_adsorbed_ang": {"Al–N": [[1.777, 1.952], [1.777, 1.932], [1.777, 1.837]], "C–N": [[1.447, 1.482], [1.447, 1.482], [1.447, 1.476], [1.447, 1.473]], "C–H": [[1.1, 1.119], [1.1, 1.119], [1.091, 1.096], [1.091, 1.096]]}, "largest_move_in_the_slab_but_for_H_ang": {"Ti": 0.3}, "shortest_distance_to_its_periodic_images_ang": 5.8}, "parts_of_the_energy_eV": {"straining_the_slab": 0.64, "straining_the_adsorbate": 2.02, "between_its_periodic_images_without_the_slab": 0.0, "joining_the_two_in_those_shapes": -5.75}, "rVV10's_term_within_the_whole_eV": -0.82, "bader_charges_e": {"net_on_the_adsorbate's_atoms": -0.04, "at_its_closest_bonds_before_and_after": {"adsorbate N (which had bonds to 2 C and 1 Al)": [-1.51, -1.42], "adsorbate Al (which had bonds to 3 N)": [2.46, 2.42], "surface Si": [-0.58, -1.08], "adsorbate H (which had bonds to 1 C)": [-0.02, -0.06]}}, "dipole_of_the_free_adsorbate_debye": 0.0, "work_function_clean_and_covered_eV": [3.84, 3.22], "d_band_centre_of_the_clean_site_from_the_fermi_level_eV": {"Ti": 0.96}, "other_relaxed_structures": [{"binding": "2 of its N are each bonded to 1 Ti of the surface; its Al is bonded to 1 Si of the surface; 2 of its H are each bonded to 1 Ti of the surface; 1 of its C is bonded to 1 Ti of the surface. Within the slab 1 Si–Si bond opened and 2 Si–Si bonds formed.", "closest_bonds": ["adsorbate N (which had bonds to 2 C and 1 Al) to surface Ti, 2.29 Å", "adsorbate N (which had bonds to 2 C and 1 Al) to surface Ti, 2.30 Å"], "energy_from_the_same_zero_eV": -2.97}], "structure": {"about": "In Å, from the slab's nearest atom, with z along the outward normal.", "cell_ang": [[12.547, 0.0, 0.0], [-1.763, 12.492, 0.0], [0.0, 0.0, 30.0]], "adsorbate": ["Al -3.31 0.50 2.16", "C -4.96 2.76 3.09", "N -3.72 2.40 2.36", "C -2.62 3.11 3.04", "H -5.13 3.84 3.05", "H -5.82 2.28 2.64", "H -4.89 2.47 4.15", "H -1.66 2.87 2.59", "H -2.57 2.84 4.11", "H -2.77 4.20 2.97", "C -5.88 -0.67 3.03", "N -4.59 -0.94 2.39", "C -4.00 -2.10 3.09", "H -5.76 -0.46 4.10", "H -6.55 -1.54 2.94", "H -6.39 0.17 2.56", "H -4.62 -2.99 2.93", "H -2.99 -2.31 2.72", "H -3.94 -1.92 4.17", "C -1.90 -0.03 4.59", "N -1.81 0.14 3.15", "C -0.47 0.05 2.65", "H -2.93 0.13 4.93", "H -1.27 0.68 5.13", "H -1.61 -1.04 4.92", "H 0.27 0.11 3.45", "H -0.22 0.91 1.98", "H -0.25 -0.91 2.12"], "nearest_atoms_of_the_slab": ["Ti 0.00 0.00 0.00", "Ti -3.73 2.95 0.17", "Ti -4.61 -1.42 0.15", "Si -2.64 0.43 -0.15", "Si -0.90 2.47 -0.14", "Si -5.65 1.11 -0.07", "Si -1.83 -2.06 -0.11", "Si 0.79 -2.74 0.01", "Si -7.42 -0.86 -0.12", "Si -6.54 3.58 -0.08", "Si 1.62 2.33 -0.09", "Si -3.82 -3.95 -0.07", "Si -1.93 5.42 -0.07", "Si -6.35 -3.83 -0.06", "Si -4.48 5.48 -0.04", "Ti -8.34 1.57 -0.11", "Si 2.61 -0.75 -0.07"]}}, "as_the_other_functionals_relaxed_it": {"rev-vdW-DF2": {"lattice_longer_by_percent": 0.6, "bond_from_its_N_to_Ti_ang": 2.27}}, "orbital_levels_from_the_vacuum_eV": {"about": "An empty level within 1.2 eV of the vacuum is left out.", "r²SCAN+rVV10": {"free_adsorbate": {"highest_filled": -4.85}}}, "runs_below": "They are those on the slab with its adsorbate, and any that ran out of memory. The references' had like inputs, and are left out with their warnings. The first steps were stopped after six on purpose, which the DFT code can call a failure.", "run_times": ["run in the DFT code that needed more memory: 45 s on 8 vCPUs (AMD EPYC).", "relaxations with a learned potential, and not DFT (124 atoms): 40 s on one shared H100.", "search for poses with the learned potential PET-MAD-S 1.6.0 and D3 (124 atoms): 1,431 s on 16 vCPUs (AMD EPYC).", "r²SCAN+rVV10 first steps from several poses in the DFT code, 3 runs (124 atoms): 644 to 1,470 s each on 8 vCPUs (AMD EPYC, Intel Xeon).", "r²SCAN+rVV10 relaxation, 3 runs (124 atoms): 408 to 2,035 s each on 8 vCPUs (AMD EPYC, Intel Xeon).", "r²SCAN+rVV10 single point, 2 runs (124 atoms): 313 to 1,356 s each on 16 vCPUs (AMD EPYC, Intel Xeon).", "rev-vdW-DF2 relaxation (124 atoms): 207 s on 8 vCPUs (AMD EPYC).", "rev-vdW-DF2 single point (124 atoms): 77 s on 16 vCPUs (AMD EPYC).", "vdW-DF2 relaxation (124 atoms): 2,225 s on 8 vCPUs (Intel Xeon).", "vdW-DF2 single point (124 atoms): 103 s on 16 vCPUs (AMD EPYC).", "optB88-vdW relaxation (124 atoms): 1,957 s on 8 vCPUs (Intel Xeon).", "optB88-vdW single point (124 atoms): 76 s on 16 vCPUs (AMD EPYC)."]}